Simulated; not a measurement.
{"formula": "Ag6Mo10O33", "space_group": "P-1", "property": "the electronic and static permittivities, Born charges and optical vibrations at Γ", "method": {"name": "the dielectric response, starting from the crystal as relaxed in r²SCAN+rVV10", "program": "our DFT code", "run_in": "r²SCAN+rVV10", "as_run": ["Our DFT code calculated the response to a field by perturbation theory in r²SCAN, and the vibrations at Γ from displacements in r²SCAN+rVV10, for the relaxed crystal."], "by_quantity": ["birefringence: r²SCAN, of the electrons alone, at long wavelengths; in size", "electronic permittivity: r²SCAN", "refractive index: r²SCAN, of the electrons alone, at long wavelengths"], "in_general": "Perturbation theory gives the electronic permittivity and, except in most magnets, the Born charges. Where it can't take the ground state's functional, another stands in. Harmonic vibrations give the ions' part. Against measurements, r²SCAN's electronic permittivity was typically 5% off (HSE06's 2%), at worst 31% high or 66% low, and the top frequency 3%. Across 120 crystals, r²SCAN's static permittivity was typically 4% off below 20, and 21% above. Our DFT code gives the electrons' response and force constants. A repeat uses VASP. Our own scripts take slopes where runs give only forces or Berry phases, impose symmetry and sum rules, find the modes, and apply Gonze and Lee's formulas."}, "notes": ["Our DFT code calculated the response to a field by perturbation theory in r²SCAN, and the vibrations at Γ from displacements in r²SCAN+rVV10, for the relaxed crystal."], "values": {"electronic_permittivity": "5.18 (in r²SCAN)", "static_permittivity": 16.3, "refractive_index": "2.276 (in r²SCAN)", "birefringence": "0.17 (in r²SCAN)", "lowest_optical_vibration_at_Γ_in_cm⁻¹": 31, "highest_vibration_at_Γ_without_the_longitudinal_shift_in_cm⁻¹": 974, "highest_vibration_at_Γ_with_the_longitudinal_shift_in_cm⁻¹": 976}, "structure": {"cell": {"a": 7.5, "b": 8.068, "c": 11.198, "alpha": 83.72, "beta": 77.23, "gamma": 74.56}, "sites": [["Ag", "2i", 0.1601, 0.4815, 0.2089], ["Ag", "2i", 0.3477, 0.0167, 0.2479], ["Ag", "2i", 0.4928, 0.4463, 0.7611], ["Mo", "2i", 0.0692, 0.7615, 0.5078], ["Mo", "2i", 0.1481, 0.2066, 0.9707], ["Mo", "2i", 0.1802, -0.0002, 0.6851], ["Mo", "2i", 0.2937, 0.7951, 0.983], ["Mo", "2i", 0.4335, 0.2302, 0.4918], ["O", "1a", 0, 0, 0], ["O", "2i", 0.0319, 0.0131, 0.3755], ["O", "2i", 0.0391, 0.6133, 0.6264], ["O", "2i", 0.0951, 0.175, 0.7755], ["O", "2i", 0.1092, 0.6641, 0.0204], ["O", "2i", 0.1756, 0.2136, 0.1201], ["O", "2i", 0.1818, 0.6491, 0.3796], ["O", "2i", 0.1844, 0.177, 0.5197], ["O", "2i", 0.2168, 0.8246, 0.7886], ["O", "2i", 0.2549, 0.3588, 0.8892], ["O", "2i", 0.2943, 0.8231, 0.5311], ["O", "2i", 0.3266, 0.801, 0.1312], ["O", "2i", 0.3502, 0.0078, 0.9197], ["O", "2i", 0.3892, 0.3912, 0.589], ["O", "2i", 0.403, 0.3278, 0.3501], ["O", "2i", 0.442, 0.0175, 0.6221], ["O", "2i", 0.4909, 0.6478, 0.9148]], "relaxed_in": "r²SCAN+rVV10", "starting_structure": "a calculated one from the Materials Project"}, "notes_on_the_results": {"notes": ["Electronic permittivity ε∞, with the ions held: principal values of 4.70, 5.37 and 5.47, with a mean of 5.18. Well below the gap and above the vibrations, the mean gives a refractive index of 2.276, and the birefringence is 0.170.", "Born charges in e, as means over directions, with their range over an element's sites: Ag +1.28 to +1.51, Mo +4.94 to +5.62, O −2.81 to −1.24.", "Static permittivity, with the ions free and the cell held: principal values of 10.8, 14.1 and 23.9, with a mean of 16.3. Of the 11.1 that the ions add to the mean, 1.34 comes from the vibration at 39 cm⁻¹ (kinetic energy 63% Ag, 23% Mo and 14% O). The lowest vibration that adds 0.1 or more is at 38 cm⁻¹ (75% Ag and 15% Mo), and adds 0.17. The polar vibrations' mean frequency, weighted by what each adds and taken over inverse squares, is 76 cm⁻¹.", "Optical vibrations at Γ, without the longitudinal shift, run from 31 to 974 cm⁻¹, and number 144. The lowest one's kinetic energy is 73% Ag, 16% Mo and 11% O, and the highest one's 89% O and 11% Mo. With the field that a long polar wave brings, the highest frequency in any direction is 976 cm⁻¹, and that vibration's kinetic energy is 84% O and 16% Mo."]}, "run_times": {"this_calculation": ["Our DFT code, r²SCAN+rVV10 finite-difference Γ-point phonons with their ground state (49 atoms, 32 k-points): 45 min on 16 vCPUs (AMD EPYC).", "Our DFT code, r²SCAN DFPT permittivity and Born charges with their ground state (49 atoms, 32 k-points, further k-points of its own for the field's response): 4.3 min on 16 vCPUs (Intel Xeon).", "Together these used 13 vCPU-hours."]}}